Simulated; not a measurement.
{"formula": "Sr2WO5", "space_group": "C2/c", "property": "surface energy and band edges", "of": {"face": "(1 1 -2)", "termination": "O, with 2 O at 0.48 Å, 2 O at 0.80 Å and 2 Sr at 1.29 Å beneath it as cut"}, "method": {"name": "r²SCAN on a slab, with HSE06 for the band edges that are marked so", "program": "dft", "known_error": "In our tests on ten faces, ionisation energies were on average 0.4 eV off in HSE06 and 0.8 in r²SCAN, and up to 1.1 and 1.7 too low (MgO), and seven faces' affinities 0.3 and 0.4 eV off on average, and up to 0.9 and 1.2; the surface energy is untested."}, "notes": ["The band edges are the crystal's own, and leave out the face's states in the gap.", "The cut breaks 10.9 Sr–O (2.44 to 2.59 Å) and 2.7 W–O (1.97 Å) bonds per nm², for the two new faces together.", "The slab is bare and stoichiometric. A learned potential (PET-OMat) chose its cut and starting positions, from which r²SCAN relaxed it, with its middle held. A reconstruction may have been missed.", "The values leave out spin–orbit coupling.", "The remaining notes are on the crystal's structure and ground state.", "The gap in r²SCAN is typically 20 to 30% too narrow, by our tests."], "caution": "Some of these results are doubtful; see the notes after them.", "values": {"surface_energy_J_per_m2": 0.54, "ionisation_energy_eV": 6.09, "electron_affinity_eV": 3.23, "ionisation_energy_hse06_eV": 6.84, "electron_affinity_hse06_eV": 2.98, "gap_at_face_eV": 2.67, "filled_surface_states_above_valence_top_eV": 0.19, "tensile_surface_stress_averaged_over_directions_N_per_m": 1.8, "outer_atoms_move_out_from_slab_middle_A": {"O": -0.05}}, "structure": {"cell": {"a": 11.365, "b": 5.675, "c": 7.717, "beta": 109.68}, "sites": [["Sr", "8f", 0.172, 0.474, 0.3356], ["W", "4a", 0, 0, 0], ["O", "4e", 0, 0.0697, 0.25], ["O", "8f", 0.1267, 0.2361, 0.5881], ["O", "8f", 0.129, 0.2256, 0.0394]], "relaxed_in": "r²SCAN", "starting_structure": "a calculated one from the Alexandria database", "slab": {"atoms": 96, "thickness_A": 19.1, "surface_cell": {"a": 6.35, "b": 11.61, "gamma": 95.2}}}, "ground_state": {"method": "r²SCAN", "program": "dft", "energy_above_hull_meV_per_atom": 64, "magnetic_order": "none"}, "notes_on_the_results": {"notes": ["Relaxing moves O atoms by up to 1.0 Å, so the values are of a face that has rearranged, and may no longer end as it was cut.", "The surface energy isn't converged with thickness: a thinner slab gives 0.45 J/m².", "The remaining notes are on the crystal's structure and ground state.", "The crystal lies 64 meV per atom above another structure of this formula, one from our own calculations in space group C2/m.", "Another structure of this formula, one from the Materials Project in space group Pnma, lies 51 meV per atom below the crystal."]}, "run_times": {"this_property": ["The learned potential PET-OMat, first guess at the structure, which DFT may not use (16 atoms): 14 s on 4 vCPUs (AMD EPYC).", "The learned potential PET-OMat, screening and relaxations of candidate slabs, 3 runs (at most 128 atoms): from 77 s (1 face) to 17 min (15 faces) on 16 vCPUs (AMD EPYC), summing to 23 min.", "r²SCAN relaxation in a fixed cell, 6 runs (cell with vacuum): from 11 s (32 atoms, 9 k-points, 8 steps) to 1.8 min (96 atoms, 6 k-points, 9 steps) on 16 vCPUs, summing to 5.3 min.", "r²SCAN single point, 7 runs (cell with vacuum): from 18 s (64 atoms, 4 k-points) to 63 s (96 atoms, 8 k-points) on 16 vCPUs, summing to 4.0 min.", "r²SCAN single point, 5 runs: from 20 s (16 atoms, 60 k-points) to 43 s (32 atoms, 12 k-points, cell with vacuum) on 4 vCPUs (Intel Xeon), summing to 2.4 min.", "r²SCAN single point with band energies, 3 runs (cell with vacuum): from 20 s (48 atoms, 12 k-points, bands at 22 k-points) to 2.2 min (96 atoms, 8 k-points, bands at 17 k-points) on 16 vCPUs, summing to 3.8 min.", "r²SCAN single point with band energies, 2 runs (16 atoms, bands at 1 k-point): 10 s (30 k-points) and 12 s (45 k-points) on 4 vCPUs (Intel Xeon).", "HSE06 single point with band energies (16 atoms, 45 k-points, bands at 2 k-points): 26 s on 16 vCPUs (Intel Xeon).", "HSE06 single point, 3 runs (cell with vacuum): from 68 s (32 atoms, 6 k-points) to 1.7 min (64 atoms, 6 k-points) on 16 vCPUs, summing to 4.2 min.", "Together these used 11 vCPU-hours.", "These runs were for 3 cuts of its faces together."]}}